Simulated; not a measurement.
{"formula": "ZnGaAlTe4", "space_group": "I-4", "property": "Seebeck coefficient against doping and temperature", "of": {"carriers": "holes"}, "method": {"name": "Boltzmann equation at a constant relaxation time, on r²SCAN's bands with spin–orbit coupling and without rVV10", "program": "The DFT code and BoltzTraP2 26.3.1", "known_error": "In our only tests with gaps over 1 eV in r²SCAN, on three oxides and TiCoSb, whose gaps reach 2.2 eV, it fell short of all 14 measured coefficients, typically by a third."}, "notes": ["Each mass is that of one parabolic band with as many holes and the same conductivity or Seebeck coefficient.", "The values without an axis are for grains of all orientations side by side.", "While one sign of carrier conducts, the coefficient depends on how the relaxation time changes with energy, and not on its length. The second set of values has scattering in proportion to the density of states, which in doped crystals missed measurements by more, nearly always falling short, and sometimes had the wrong sign.", "The highest power factor is sought among the dopings of 10¹⁷ to 10²¹ per cm³ that give the coefficient the carriers' own sign, and leave the Fermi level within 0.5 eV of the gap.", "Doping only moves the Fermi level in the static crystal's bands, which is crude at 10²¹ per cm³. Phonon drag and polarons are left out, and whether the crystal can be so doped or so heated isn't calculated.", "The remaining notes are on the crystal's structure and ground state.", "The gap in r²SCAN+rVV10 is typically 20 to 30% too narrow, by our tests.", "With spin–orbit coupling a gap in r²SCAN+rVV10 is usually too narrow, so it needn't be nearer the real one than the gap without."], "structure": {"cell": {"a": 5.985, "c": 11.837}, "sites": [["Zn", "2a", 0, 0, 0], ["Ga", "2c", 0, 0.5, 0.25], ["Al", "2b", 0, 0, 0.5], ["Te", "8g", 0.2341, 0.263, 0.6328]], "relaxed_in": "r²SCAN+rVV10", "starting_structure": "a calculated one from the Open Quantum Materials Database"}, "values": {"net_doping_per_cm3": [1e+18, 1e+19, 1e+20, 1e+21], "seebeck_coefficient_microvolt_per_K": {"300 K": [484, 289, 119, 37], "600 K": [581, 384, 198, 73], "900 K": [642, 445, 254, 103]}, "seebeck_coefficient_with_scattering_by_density_of_states_microvolt_per_K": {"300 K": [424, 234, 77, 11], "600 K": [518, 322, 140, 25], "900 K": [570, 376, 186, 42]}, "seebeck_coefficient_by_axis_microvolt_per_K": {"a": {"300 K": [484, 289, 119, 37], "600 K": [582, 385, 198, 72], "900 K": [642, 445, 254, 102]}, "c": {"300 K": [483, 288, 119, 37], "600 K": [581, 384, 198, 73], "900 K": [642, 446, 254, 105]}}, "conductivity_over_relaxation_time_1e18_per_ohm_m_s": {"300 K": [0.049, 0.48, 4.7, 37], "600 K": [0.045, 0.45, 4.4, 36], "900 K": [0.042, 0.42, 4.0, 34]}, "conductivity_over_relaxation_time_by_axis_1e18_per_ohm_m_s": {"a": {"300 K": [0.048, 0.48, 4.6, 37], "600 K": [0.045, 0.45, 4.3, 36], "900 K": [0.042, 0.41, 4.0, 34]}, "c": {"300 K": [0.049, 0.49, 4.7, 37], "600 K": [0.046, 0.45, 4.4, 36], "900 K": [0.042, 0.42, 4.1, 34]}}, "undoped_seebeck_coefficient_microvolt_per_K": {"600 K": -104, "900 K": -49}, "undoped_seebeck_coefficient_with_scattering_by_density_of_states_microvolt_per_K": {"600 K": -694, "900 K": -452}, "undoped_seebeck_coefficient_by_axis_microvolt_per_K": {"a": {"600 K": -148, "900 K": -85}, "c": {"600 K": -6, "900 K": 33}}, "undoped_conductivity_over_relaxation_time_1e18_per_ohm_m_s": {"600 K": 1.8e-05, "900 K": 0.002}, "undoped_conductivity_over_relaxation_time_by_axis_1e18_per_ohm_m_s": {"a": {"600 K": 1.9e-05, "900 K": 0.0021}, "c": {"600 K": 1.7e-05, "900 K": 0.0019}}, "undoped_carriers_of_each_sign_per_cm3": {"600 K": 180000000000000.0, "900 K": 2.2e+16}, "fermi_level_below_the_valence_band_top_eV": {"300 K": [-0.07, -0.01, 0.08, 0.32], "600 K": [-0.21, -0.09, 0.05, 0.31], "900 K": [-0.38, -0.2, 0.0, 0.29]}, "conductivity_mass_in_electron_masses": {"300 K": [0.58, 0.58, 0.61, 0.77], "600 K": [0.62, 0.63, 0.65, 0.79], "900 K": [0.68, 0.68, 0.7, 0.83]}, "seebeck_mass_in_electron_masses": {"300 K": [0.93, 0.93, 0.96, 1.2], "600 K": [0.99, 0.99, 1.0, 1.2], "900 K": [1.1, 1.1, 1.1, 1.2]}, "highest_power_factor_over_relaxation_time_1e10_W_per_m_K2_s": {"300 K": 6.6, "600 K": 20, "900 K": 37}, "doping_at_that_power_factor_per_cm3": {"300 K": 9e+19, "600 K": 4e+20, "900 K": 6e+20}, "seebeck_coefficient_at_that_power_factor_microvolt_per_K": {"300 K": 126, "600 K": 111, "900 K": 127}, "gap_of_these_bands_eV": 1.26}, "ground_state": {"method": "r²SCAN+rVV10", "program": "dft", "energy_above_hull_meV_per_atom": 1, "magnetic_order": "none"}, "notes_on_the_results": {"notes": ["The bands have a gap of 1.26 eV, against a gap of 1.52 eV without spin–orbit coupling.", "Within 0.3 eV of their top, the valence bands have maxima at Γ (one valley, shared by 2 bands).", "The sums count the calculated bands' states within 1.2 eV of the band edges, with BoltzTraP2's limit on the Fermi function's argument (fd._FD_XMAX) set to 60. For the second set, our script finds the mean squared velocity at each energy in bins of 0.005 meV, on up to eight randomly shifted k-meshes.", "BoltzTraP2 interpolated the bands from 188 k-points that symmetry leaves distinct, and misses further points near the edges by about 1 meV. As a check, the sums were repeated with those further points in the interpolation, with other random shifts. That changes the given tables of Seebeck coefficients and conductivities by 1% or less, with a coefficient's size taken as at least 86 μV/K and at most 500.", "The undoped values hang on the gap, and the coefficient above all on the assumption that electrons and holes have the same relaxation time. At 600 and 900 K they hold only for a perfect crystal, since a real one's defects can outnumber so few carriers. At 300 K so few carriers cross the gap that they aren't given."]}, "run_times": {"this_property": ["r²SCAN single point, 2 runs (7 atoms): 8 s (4×4×4 k-mesh) and 10 s (200 k-points) on 4 vCPUs (AMD EPYC).", "r²SCAN single point with band energies, 2 runs (7 atoms, 4×4×4 k-mesh): 13 s (bands at 27 k-points) and 30 s (bands at 62 k-points) on 4 vCPUs (AMD EPYC).", "r²SCAN+SOC single point with band energies, 4 runs (7 atoms, 4×4×4 k-mesh): from 10 s (bands at 11 k-points) to 43 s (bands at 109 k-points) on 16 vCPUs (Intel Xeon), summing to 1.8 min.", "BoltzTraP2, band interpolation and Boltzmann transport, 2 runs (7 atoms, 14 bands): 27 s (228 irreducible k-points) and 29 s (188 irreducible k-points) on 4 vCPUs (AMD EPYC).", "BoltzTraP2, band interpolation and search for valleys (7 atoms, 14 bands, 188 irreducible k-points): 12 s on 4 vCPUs (AMD EPYC).", "Together these used 37 vCPU-minutes."]}}